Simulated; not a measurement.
{"formula": "Sc6Fe2Ge", "space_group": "Immm", "property": "Bader charges", "method": {"name": "r²SCAN, with Bader's analysis of the density", "program": "our DFT code", "known_error": "In our tests on over 100 crystals, our DFT code's and VASP's mean charges of an element differed by 0.01 e in the median, and by about 0.3 e at most, in perchlorates, where our DFT code's match a calculation with all the electrons."}, "notes": ["Sites are numbered by element in the order of the structure's list, and are given only where an element's atoms differ by 0.05 e or more.", "A Bader charge is not an oxidation state: in a salt it's usually smaller, and in an alloy it also counts how the atoms share the space.", "Our own script averages the atoms' charges, and gives any maximum of the density on a bond between two like atoms of a non-metal or metalloid to those atoms.", "Electrons between the atoms, as in an electride, count as an atom's unless the density has a maximum there.", "The remaining notes are on the crystal's structure and ground state.", "r²SCAN puts the magnetic metals Cr, Fe and Co too low in energy beside many of their compounds, so one that has been made can seem unstable, most of all where that element is among its competing phases.", "r²SCAN can give a metal moments that are too large, or that the real one lacks, and can choose the wrong order."], "caution": "The crystal's structure or ground state is in some doubt; see the notes after the results.", "values": {"mean_charges_e": {"Sc": 1.13, "Fe": -2.19, "Ge": -2.4}, "charges_of_unlike_sites_e": {"Sc1": 0.97, "Sc2": 1.19, "Sc3": 1.23, "Fe1": -2.05, "Fe2": -2.33, "Ge1": -2.44, "Ge2": -2.36}, "mean_basin_volumes_Å3": {"Sc": 15.0, "Fe": 26.8, "Ge": 36.0}}, "structure": {"cell": {"a": 8.917, "b": 8.772, "c": 9.186}, "sites": [["Sc", "8l", 0, 0.2945, 0.2411], ["Sc", "8m", 0.2046, 0, 0.1817], ["Sc", "8n", 0.2735, 0.3174, 0], ["Fe", "4g", 0, 0.1283, 0], ["Fe", "4i", 0, 0, 0.3834], ["Ge", "2b", 0, 0.5, 0.5], ["Ge", "2d", 0.5, 0, 0.5]], "relaxed_in": "r²SCAN", "starting_structure": "a calculated one from the Alexandria database"}, "ground_state": {"method": "r²SCAN", "program": "our DFT code", "energy_above_hull_meV_per_atom": 98, "magnetic_order": "ferromagnetic", "kind_of_order_is_decided_in_this_method": false}, "notes_on_the_results": {"notes": ["The remaining notes are on the crystal's structure and ground state.", "The magnetic order is undecided, since the lowest states are too close to rank with confidence."]}, "run_times": {"this_property": ["Our DFT code, r²SCAN single point with Bader charges (18 atoms, 256 k-points, spin-polarised): 1.8 min on 16 vCPUs (AMD EPYC)."]}}